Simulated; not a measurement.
{"material": "amorphous Y₀.₆B₀.₄O₁.₂₉N₀.₁₄ on 4H-SiC", "family": "amorphous insulators on GaN and silicon carbide", "design": {"channel": "4H-SiC", "host": "Y", "guest": "B", "share": 0.4, "nitrogen": 0.1}, "what": "one periodic stack of amorphous Y₀.₆B₀.₄O₁.₂₉N₀.₁₄ and 4H-SiC(0001), with two interfaces", "formula": "Y26B17C120H24N7O66Si120", "method": "Quenched from the melt with the learned potential PET-MAD, and partly relaxed in r²SCAN with the channel's inner planes held. The barriers use this stack's line-up, HSE06 edges for the channel, and dielectric-dependent PBE0 edges for the vibrating glass. The channel is two mirrored halves, whose backs are capped with hydrogen and face each other across a gap.", "check_against_measurements": {"summary": "Barriers for holes were compared with 18 photoemission values from three groups, mostly of simple oxides on GaN. A change of insulator within one group's values was 0.63 eV off, against 1.03 eV for predicting no change, but among the metal oxides alone it was hardly better than predicting no change. Barriers for electrons failed the same check (1.6 eV off, no better than no change), and oxynitrides, the interface's own dipole and the other properties are unchecked.", "properties": {"barrier for holes": {"bar": "missed, with an error in a change of 0.63 eV, where 0.5 was allowed and predicting no change gives 1.03", "least_change_taken_as_resolved": "0.65 eV"}}, "failed": {"barrier for electrons": "an error in a change of 1.63 eV, against a bar of 0.50 and 1.60 for predicting no change"}}, "known_limit": "Against 12 measured cases on GaN and SiC, ten of this method's conduction edges were within about 0.8 eV, as often high as low. MgO's was about 3 eV too low, and that of an oxide of Al and Ti 1.5 eV too high. So a change in the barrier for electrons between insulators was no better than predicting none.", "caveats": ["By our own rule, a cell is partly crystallised if its cations' strongest Bragg peak is over half a perfect crystal's. Glassy ones have 0.15 to 0.4 of it, and some lie between.", "The hybrid's gaps of these glasses can miss those of real films by about 2 eV either way. Silica's is 9.9 eV against a measured 8.9 (Afanas'ev and Stesmans, 2000), and MgO's barriers on GaN are 2.3 eV for holes and 0.1 for electrons, against a measured 1.2 and 2.8 (Supardan and colleagues, 2019)."], "quench_ps": 13.8, "partly_crystallised": false, "strongest_bragg_peak_of_the_cations": 0.153, "barriers_ev": {"electrons": 1.503, "holes": 1.357}, "r2scan_gap_at_one_k_point_ev": 0.833, "largest_force_left_ev_angstrom": 0.043, "structure_from_learned_potential": {"lattice_angstrom": [[9.228, 5.328, 0.0], [-9.228, 5.328, 0.0], [0.0, 0.0, 45.951]], "sites_fractional": [["Si", 0.0043, 0.5071, 0.5949], ["Si", 0.1653, 0.8298, 0.5962], ["Si", 0.9968, 0.9962, 0.5975], ["Si", 0.171, 0.3353, 0.5974], ["Si", 0.3375, 0.6691, 0.5987], ["Si", 0.3271, 0.1658, 0.5969], ["Si", 0.5057, 0.5006, 0.597], ["Si", 0.669, 0.8343, 0.597], ["Si", 0.4964, 0.0058, 0.5971], ["Si", 0.6682, 0.3395, 0.5981], ["Si", 0.8304, 0.665, 0.5951], ["Si", 0.8361, 0.171, 0.5983], ["C", 0.1721, 0.6687, 0.5823], ["C", 0.3289, 0.9993, 0.583], ["C", 0.1617, 0.1653, 0.583], ["C", 0.338, 0.5025, 0.5841], ["C", 0.5015, 0.8376, 0.5844], ["C", 0.4989, 0.3321, 0.583], ["C", 0.6667, 0.6682, 0.582], ["C", 0.8339, 0.0029, 0.5835], ["C", 0.6684, 0.171, 0.5844], ["C", 0.8347, 0.5013, 0.5822], ["C", 0.999, 0.8316, 0.5832], ["C", 0.0026, 0.3369, 0.584], ["Si", 0.1682, 0.6672, 0.5414], ["Si", 0.3325, 0.9997, 0.5418], ["Si", 0.1656, 0.1664, 0.5419], ["Si", 0.3344, 0.5005, 0.5423], ["Si", 0.5001, 0.834, 0.5424], ["Si", 0.4997, 0.333, 0.542], ["Si", 0.6663, 0.6668, 0.5413], ["Si", 0.8334, 0.0008, 0.5421], ["Si", 0.6671, 0.1676, 0.5424], ["Si", 0.8331, 0.4998, 0.5413], ["Si", 0.9998, 0.8332, 0.5417], ["Si", 0.0003, 0.3335, 0.5421], ["C", 0.1667, 0.5, 0.528], ["C", 0.3333, 0.8333, 0.528], ["C", 0.1667, 1.0, 0.528], ["C", 0.3333, 0.3333, 0.528], ["C", 0.5, 0.6667, 0.528], ["C", 0.5, 0.1667, 0.528], ["C", 0.6667, 0.5, 0.528], ["C", 0.8333, 0.8333, 0.528], ["C", 0.6667, 1.0, 0.528], ["C", 0.8333, 0.3333, 0.528], ["C", 0.0, 0.6667, 0.528], ["C", 0.0, 0.1667, 0.528], ["Si", 0.1667, 0.5, 0.4868], ["Si", 0.3333, 0.8333, 0.4868], ["Si", 0.1667, 1.0, 0.4868], ["Si", 0.3333, 0.3333, 0.4868], ["Si", 0.5, 0.6667, 0.4868], ["Si", 0.5, 0.1667, 0.4868], ["Si", 0.6667, 0.5, 0.4868], ["Si", 0.8333, 0.8333, 0.4868], ["Si", 0.6667, 1.0, 0.4868], ["Si", 0.8333, 0.3333, 0.4868], ["Si", 0.0, 0.6667, 0.4868], ["Si", 0.0, 0.1667, 0.4868], ["C", 0.1667, 0.6667, 0.4731], ["C", 0.3333, 0.0, 0.4731], ["C", 0.1667, 0.1667, 0.4731], ["C", 0.3333, 0.5, 0.4731], ["C", 0.5, 0.8333, 0.4731], ["C", 0.5, 0.3333, 0.4731], ["C", 0.6667, 0.6667, 0.4731], ["C", 0.8333, 0.0, 0.4731], ["C", 0.6667, 0.1667, 0.4731], ["C", 0.8333, 0.5, 0.4731], ["C", 0.0, 0.8333, 0.4731], ["C", 0.0, 0.3333, 0.4731], ["Si", 0.1667, 0.6667, 0.432], ["Si", 0.3333, 0.0, 0.432], ["Si", 0.1667, 0.1667, 0.432], ["Si", 0.3333, 0.5, 0.432], ["Si", 0.5, 0.8333, 0.432], ["Si", 0.5, 0.3333, 0.432], ["Si", 0.6667, 0.6667, 0.432], ["Si", 0.8333, 0.0, 0.432], ["Si", 0.6667, 0.1667, 0.432], ["Si", 0.8333, 0.5, 0.432], ["Si", 0.0, 0.8333, 0.432], ["Si", 0.0, 0.3333, 0.432], ["C", 1.0, 0.5, 0.4184], ["C", 0.1667, 0.8333, 0.4184], ["C", 0.0, 0.0, 0.4184], ["C", 0.1667, 0.3333, 0.4184], ["C", 0.3333, 0.6667, 0.4184], ["C", 0.3333, 0.1667, 0.4184], ["C", 0.5, 0.5, 0.4184], ["C", 0.6667, 0.8333, 0.4184], ["C", 0.5, 1.0, 0.4184], ["C", 0.6667, 0.3333, 0.4184], ["C", 0.8333, 0.6667, 0.4184], ["C", 0.8333, 0.1667, 0.4184], ["Si", 1.0, 0.5, 0.3772], ["Si", 0.1667, 0.8333, 0.3772], ["Si", 0.0, 0.0, 0.3772], ["Si", 0.1667, 0.3333, 0.3772], ["Si", 0.3333, 0.6667, 0.3772], ["Si", 0.3333, 0.1667, 0.3772], ["Si", 0.5, 0.5, 0.3772], ["Si", 0.6667, 0.8333, 0.3772], ["Si", 0.5, 1.0, 0.3772], ["Si", 0.6667, 0.3333, 0.3772], ["Si", 0.8333, 0.6667, 0.3772], ["Si", 0.8333, 0.1667, 0.3772], ["C", 0.1667, 0.6667, 0.3635], ["C", 0.3333, 0.0, 0.3635], ["C", 0.1667, 0.1667, 0.3635], ["C", 0.3333, 0.5, 0.3635], ["C", 0.5, 0.8333, 0.3635], ["C", 0.5, 0.3333, 0.3635], ["C", 0.6667, 0.6667, 0.3635], ["C", 0.8333, 0.0, 0.3635], ["C", 0.6667, 0.1667, 0.3635], ["C", 0.8333, 0.5, 0.3635], ["C", 0.0, 0.8333, 0.3635], ["C", 0.0, 0.3333, 0.3635], ["H", 0.1667, 0.6667, 0.3402], ["H", 0.3333, 0.0, 0.3402], ["H", 0.1667, 0.1667, 0.3402], ["H", 0.3333, 0.5, 0.3402], ["H", 0.5, 0.8333, 0.3402], ["H", 0.5, 0.3333, 0.3402], ["H", 0.6667, 0.6667, 0.3402], ["H", 0.8333, 0.0, 0.3402], ["H", 0.6667, 0.1667, 0.3402], ["H", 0.8333, 0.5, 0.3402], ["H", 0.0, 0.8333, 0.3402], ["H", 0.0, 0.3333, 0.3402], ["Si", 0.9998, 0.5022, 0.0072], ["Si", 0.1709, 0.8444, 0.999], ["Si", 0.0018, 0.0095, 0.9994], ["Si", 0.1649, 0.3292, 0.0004], ["Si", 0.3326, 0.6659, 0.9994], ["Si", 0.3373, 0.1708, 0.9992], ["Si", 0.4959, 0.5029, 0.9985], ["Si", 0.6695, 0.8385, 0.9973], ["Si", 0.5017, 0.0031, 0.004], ["Si", 0.6647, 0.33, 0.0017], ["Si", 0.8379, 0.6698, 0.9979], ["Si", 0.8233, 0.1651, 0.0002], ["C", 0.1672, 0.6716, 0.0125], ["C", 0.3343, 0.004, 0.0147], ["C", 0.1692, 0.1681, 0.0142], ["C", 0.33, 0.4989, 0.0135], ["C", 0.4991, 0.8319, 0.0135], ["C", 0.502, 0.3396, 0.0131], ["C", 0.6675, 0.6679, 0.0112], ["C", 0.8339, 0.0046, 0.0133], ["C", 0.6668, 0.1692, 0.0168], ["C", 0.8322, 0.5009, 0.0136], ["C", 0.0007, 0.8392, 0.0122], ["C", 0.9975, 0.3327, 0.0128], ["Si", 0.1676, 0.6684, 0.0552], ["Si", 0.3329, 0.001, 0.0552], ["Si", 0.1674, 0.1666, 0.0549], ["Si", 0.3335, 0.4996, 0.0547], ["Si", 0.5003, 0.8324, 0.0546], ["Si", 0.4999, 0.3346, 0.0545], ["Si", 0.6668, 0.6671, 0.0536], ["Si", 0.833, 0.0003, 0.0544], ["Si", 0.6668, 0.1668, 0.0563], ["Si", 0.8325, 0.5003, 0.0555], ["Si", 1.0, 0.8352, 0.054], ["Si", 0.9993, 0.3323, 0.0553], ["C", 0.1667, 0.5, 0.0684], ["C", 0.3333, 0.8333, 0.0684], ["C", 0.1667, 1.0, 0.0684], ["C", 0.3333, 0.3333, 0.0684], ["C", 0.5, 0.6667, 0.0684], ["C", 0.5, 0.1667, 0.0684], ["C", 0.6667, 0.5, 0.0684], ["C", 0.8333, 0.8333, 0.0684], ["C", 0.6667, 1.0, 0.0684], ["C", 0.8333, 0.3333, 0.0684], ["C", 0.0, 0.6667, 0.0684], ["C", 0.0, 0.1667, 0.0684], ["Si", 0.1667, 0.5, 0.1096], ["Si", 0.3333, 0.8333, 0.1096], ["Si", 0.1667, 1.0, 0.1096], ["Si", 0.3333, 0.3333, 0.1096], ["Si", 0.5, 0.6667, 0.1096], ["Si", 0.5, 0.1667, 0.1096], ["Si", 0.6667, 0.5, 0.1096], ["Si", 0.8333, 0.8333, 0.1096], ["Si", 0.6667, 1.0, 0.1096], ["Si", 0.8333, 0.3333, 0.1096], ["Si", 0.0, 0.6667, 0.1096], ["Si", 0.0, 0.1667, 0.1096], ["C", 0.1667, 0.6667, 0.1233], ["C", 0.3333, 0.0, 0.1233], ["C", 0.1667, 0.1667, 0.1233], ["C", 0.3333, 0.5, 0.1233], ["C", 0.5, 0.8333, 0.1233], ["C", 0.5, 0.3333, 0.1233], ["C", 0.6667, 0.6667, 0.1233], ["C", 0.8333, 0.0, 0.1233], ["C", 0.6667, 0.1667, 0.1233], ["C", 0.8333, 0.5, 0.1233], ["C", 0.0, 0.8333, 0.1233], ["C", 0.0, 0.3333, 0.1233], ["Si", 0.1667, 0.6667, 0.1644], ["Si", 0.3333, 0.0, 0.1644], ["Si", 0.1667, 0.1667, 0.1644], ["Si", 0.3333, 0.5, 0.1644], ["Si", 0.5, 0.8333, 0.1644], ["Si", 0.5, 0.3333, 0.1644], ["Si", 0.6667, 0.6667, 0.1644], ["Si", 0.8333, 0.0, 0.1644], ["Si", 0.6667, 0.1667, 0.1644], ["Si", 0.8333, 0.5, 0.1644], ["Si", 0.0, 0.8333, 0.1644], ["Si", 0.0, 0.3333, 0.1644], ["C", 1.0, 0.5, 0.178], ["C", 0.1667, 0.8333, 0.178], ["C", 0.0, 0.0, 0.178], ["C", 0.1667, 0.3333, 0.178], ["C", 0.3333, 0.6667, 0.178], ["C", 0.3333, 0.1667, 0.178], ["C", 0.5, 0.5, 0.178], ["C", 0.6667, 0.8333, 0.178], ["C", 0.5, 1.0, 0.178], ["C", 0.6667, 0.3333, 0.178], ["C", 0.8333, 0.6667, 0.178], ["C", 0.8333, 0.1667, 0.178], ["Si", 1.0, 0.5, 0.2192], ["Si", 0.1667, 0.8333, 0.2192], ["Si", 0.0, 0.0, 0.2192], ["Si", 0.1667, 0.3333, 0.2192], ["Si", 0.3333, 0.6667, 0.2192], ["Si", 0.3333, 0.1667, 0.2192], ["Si", 0.5, 0.5, 0.2192], ["Si", 0.6667, 0.8333, 0.2192], ["Si", 0.5, 1.0, 0.2192], ["Si", 0.6667, 0.3333, 0.2192], ["Si", 0.8333, 0.6667, 0.2192], ["Si", 0.8333, 0.1667, 0.2192], ["C", 0.1667, 0.6667, 0.2329], ["C", 0.3333, 0.0, 0.2329], ["C", 0.1667, 0.1667, 0.2329], ["C", 0.3333, 0.5, 0.2329], ["C", 0.5, 0.8333, 0.2329], ["C", 0.5, 0.3333, 0.2329], ["C", 0.6667, 0.6667, 0.2329], ["C", 0.8333, 0.0, 0.2329], ["C", 0.6667, 0.1667, 0.2329], ["C", 0.8333, 0.5, 0.2329], ["C", 0.0, 0.8333, 0.2329], ["C", 0.0, 0.3333, 0.2329], ["H", 0.1667, 0.6667, 0.2562], ["H", 0.3333, 0.0, 0.2562], ["H", 0.1667, 0.1667, 0.2562], ["H", 0.3333, 0.5, 0.2562], ["H", 0.5, 0.8333, 0.2562], ["H", 0.5, 0.3333, 0.2562], ["H", 0.6667, 0.6667, 0.2562], ["H", 0.8333, 0.0, 0.2562], ["H", 0.6667, 0.1667, 0.2562], ["H", 0.8333, 0.5, 0.2562], ["H", 0.0, 0.8333, 0.2562], ["H", 0.0, 0.3333, 0.2562], ["Y", 0.5529, 0.4321, 0.8588], ["O", 0.4884, 0.0223, 0.6326], ["O", 0.7528, 0.4471, 0.759], ["B", 0.8117, 0.4261, 0.7372], ["N", 0.9441, 0.4245, 0.8878], ["O", 0.3204, 0.0573, 0.9078], ["O", 0.6585, 0.177, 0.6816], ["O", 0.6602, 0.6425, 0.8825], ["B", 0.7088, 0.9463, 0.8449], ["O", 0.1603, 0.0685, 0.8721], ["Y", 0.4623, 0.6846, 0.881], ["O", 0.196, 0.6941, 0.9226], ["B", 0.3802, 0.5491, 0.9483], ["O", 0.0089, 0.0411, 0.9634], ["B", 0.6733, 0.5086, 0.6434], ["O", 0.8632, 0.6587, 0.9637], ["B", 0.2793, 0.1322, 0.8883], ["O", 0.2404, 0.6072, 0.8627], ["O", 0.0188, 0.1798, 0.9214], ["Y", 0.4163, 0.2695, 0.7342], ["O", 0.6779, 0.8328, 0.6326], ["N", 0.6675, 0.4607, 0.8129], ["O", 0.7213, 0.9221, 0.7418], ["O", 0.0749, 0.6575, 0.6755], ["O", 0.1491, 0.8005, 0.6322], ["Y", 0.3266, 0.509, 0.6657], ["Y", 0.2702, 0.8042, 0.7035], ["O", 0.9203, 0.2098, 0.7551], ["O", 0.6195, 0.1481, 0.9263], ["O", 0.1972, 0.6796, 0.8054], ["O", 0.7847, 0.029, 0.8213], ["O", 0.4298, 0.2581, 0.8242], ["Y", 0.9513, 0.013, 0.7494], ["B", 0.3773, 0.0125, 0.7542], ["B", 0.1666, 0.0515, 0.7055], ["O", 0.0324, 0.944, 0.6978], ["O", 0.3738, 0.2848, 0.8896], ["O", 0.681, 0.8539, 0.9631], ["B", 0.1437, 0.5696, 0.7845], ["O", 0.0145, 0.5348, 0.6312], ["Y", 0.023, 0.1561, 0.663], ["O", 0.8068, 0.6466, 0.6311], ["O", 0.8447, 0.1793, 0.6347], ["O", 0.445, 0.3782, 0.689], ["Y", 0.4758, 0.1988, 0.6617], ["Y", 0.1138, 0.8202, 0.7822], ["O", 0.4166, 0.5112, 0.8392], ["B", 0.812, 0.3992, 0.8901], ["Y", 0.6259, 0.9728, 0.6596], ["Y", 0.0809, 0.4141, 0.7297], ["O", 0.5136, 0.1206, 0.7454], ["O", 0.559, 0.6514, 0.6853], ["B", 0.06, 0.1773, 0.9488], ["B", 0.2613, 0.6234, 0.9331], ["O", 0.817, 0.0062, 0.6843], ["N", 0.6754, 0.3718, 0.6354], ["B", 0.575, 0.5255, 0.6941], ["Y", 0.2557, 0.3095, 0.8106], ["B", 0.6586, 0.1645, 0.9554], ["Y", 0.8621, 0.3755, 0.6671], ["O", 0.5194, 0.6704, 0.7758], ["Y", 0.931, 0.2412, 0.8038], ["Y", 0.5201, 0.7289, 0.7282], ["Y", 0.5001, 0.2764, 0.9286], ["Y", 0.0508, 0.6294, 0.8508], ["N", 0.3295, 0.6412, 0.9626], ["O", 0.9106, 0.6862, 0.8842], ["Y", 0.4071, 0.6788, 0.8128], ["O", 0.141, 0.3035, 0.9651], ["O", 0.0461, 0.8202, 0.8268], ["O", 0.6828, 0.3829, 0.8922], ["O", 0.6643, 0.3028, 0.9665], ["O", 0.1761, 0.4572, 0.788], ["O", 0.4661, 0.4995, 0.9617], ["B", 0.785, 0.4424, 0.8145], ["O", 0.351, 0.1819, 0.9646], ["O", 0.5622, 0.8446, 0.8429], ["O", 0.1885, 0.8591, 0.9642], ["O", 0.6989, 0.5402, 0.6756], ["O", 0.9819, 0.9764, 0.6331], ["O", 0.8449, 0.8183, 0.9142], ["O", 0.2834, 0.0524, 0.7659], ["O", 0.3391, 0.6664, 0.6344], ["O", 0.0774, 0.5841, 0.7608], ["O", 0.5932, 0.5378, 0.7262], ["O", 0.5268, 0.0314, 0.9693], ["Y", 0.769, 0.9738, 0.9215], ["O", 0.4617, 0.3705, 0.7785], ["B", 0.0841, 0.6693, 0.6464], ["Y", 0.6915, 0.6137, 0.7698], ["N", 0.8992, 0.4327, 0.8206], ["O", 0.7914, 0.1642, 0.9648], ["O", 0.0823, 0.2623, 0.8424], ["O", 0.2977, 0.056, 0.7], ["O", 0.1729, 0.167, 0.7222], ["Y", 0.9927, 0.9946, 0.8399], ["B", 0.8022, 0.7163, 0.8921], ["B", 0.5207, 0.3506, 0.8035], ["O", 0.7906, 0.9568, 0.8691], ["O", 0.5348, 0.5061, 0.633], ["O", 0.5359, 0.8607, 0.9101], ["O", 0.06, 0.1111, 0.795], ["N", 0.8643, 0.383, 0.7165], ["N", 0.3144, 0.5309, 0.9197], ["Y", 0.397, 0.9249, 0.9298], ["O", 0.1803, 0.3366, 0.6329], ["O", 0.3124, 0.1598, 0.6318], ["Y", 0.8191, 0.8035, 0.6663], ["O", 0.5004, 0.8962, 0.7005], ["Y", 0.0152, 0.7705, 0.9299], ["Y", 0.7028, 0.1071, 0.7249], ["Y", 0.1214, 0.3729, 0.8848], ["O", 0.0711, 0.3559, 0.684], ["O", 0.3218, 0.8652, 0.7506], ["O", 0.9122, 0.8001, 0.7662], ["O", 0.2888, 0.6052, 0.7114]]}, "structure_after_r2scan": {"lattice_angstrom": [[9.228, 5.328, 0.0], [-9.228, 5.328, 0.0], [0.0, 0.0, 45.951]], "sites_fractional": [["Si", 0.003, 0.505, 0.5944], ["Si", 0.1641, 0.8278, 0.5958], ["Si", 0.9957, 0.994, 0.5969], ["Si", 0.1695, 0.3332, 0.597], ["Si", 0.3361, 0.6669, 0.5983], ["Si", 0.3266, 0.1644, 0.5966], ["Si", 0.5049, 0.4986, 0.5966], ["Si", 0.6682, 0.8323, 0.5963], ["Si", 0.4955, 0.0042, 0.5965], ["Si", 0.6673, 0.3373, 0.5977], ["Si", 0.8299, 0.6636, 0.5947], ["Si", 0.8353, 0.1691, 0.5977], ["C", 0.1711, 0.6669, 0.582], ["C", 0.3279, 0.9976, 0.5828], ["C", 0.1613, 0.1637, 0.5828], ["C", 0.337, 0.5007, 0.584], ["C", 0.5005, 0.8359, 0.5842], ["C", 0.4981, 0.3304, 0.5827], ["C", 0.666, 0.6665, 0.5817], ["C", 0.8331, 0.0012, 0.5831], ["C", 0.6677, 0.1692, 0.584], ["C", 0.834, 0.5, 0.5819], ["C", 0.9985, 0.8302, 0.5829], ["C", 0.0018, 0.3355, 0.5837], ["Si", 0.1681, 0.6669, 0.5414], ["Si", 0.3321, 0.9993, 0.5418], ["Si", 0.1654, 0.166, 0.5419], ["Si", 0.3343, 0.5002, 0.5423], ["Si", 0.4999, 0.8337, 0.5424], ["Si", 0.4996, 0.3326, 0.5419], ["Si", 0.6662, 0.6665, 0.5413], ["Si", 0.8333, 0.0006, 0.542], ["Si", 0.667, 0.1674, 0.5423], ["Si", 0.833, 0.4996, 0.5413], ["Si", 0.9997, 0.8329, 0.5416], ["Si", 0.0001, 0.3333, 0.542], ["C", 0.1667, 0.5, 0.528], ["C", 0.3333, 0.8333, 0.528], ["C", 0.1667, 1.0, 0.528], ["C", 0.3333, 0.3333, 0.528], ["C", 0.5, 0.6667, 0.528], ["C", 0.5, 0.1667, 0.528], ["C", 0.6667, 0.5, 0.528], ["C", 0.8333, 0.8333, 0.528], ["C", 0.6667, 1.0, 0.528], ["C", 0.8333, 0.3333, 0.528], ["C", 0.0, 0.6667, 0.528], ["C", 0.0, 0.1667, 0.528], ["Si", 0.1667, 0.5, 0.4868], ["Si", 0.3333, 0.8333, 0.4868], ["Si", 0.1667, 1.0, 0.4868], ["Si", 0.3333, 0.3333, 0.4868], ["Si", 0.5, 0.6667, 0.4868], ["Si", 0.5, 0.1667, 0.4868], ["Si", 0.6667, 0.5, 0.4868], ["Si", 0.8333, 0.8333, 0.4868], ["Si", 0.6667, 1.0, 0.4868], ["Si", 0.8333, 0.3333, 0.4868], ["Si", 0.0, 0.6667, 0.4868], ["Si", 0.0, 0.1667, 0.4868], ["C", 0.1667, 0.6667, 0.4731], ["C", 0.3333, 0.0, 0.4731], ["C", 0.1667, 0.1667, 0.4731], ["C", 0.3333, 0.5, 0.4731], ["C", 0.5, 0.8333, 0.4731], ["C", 0.5, 0.3333, 0.4731], ["C", 0.6667, 0.6667, 0.4731], ["C", 0.8333, 0.0, 0.4731], ["C", 0.6667, 0.1667, 0.4731], ["C", 0.8333, 0.5, 0.4731], ["C", 0.0, 0.8333, 0.4731], ["C", 0.0, 0.3333, 0.4731], ["Si", 0.1667, 0.6667, 0.432], ["Si", 0.3333, 0.0, 0.432], ["Si", 0.1667, 0.1667, 0.432], ["Si", 0.3333, 0.5, 0.432], ["Si", 0.5, 0.8333, 0.432], ["Si", 0.5, 0.3333, 0.432], ["Si", 0.6667, 0.6667, 0.432], ["Si", 0.8333, 0.0, 0.432], ["Si", 0.6667, 0.1667, 0.432], ["Si", 0.8333, 0.5, 0.432], ["Si", 0.0, 0.8333, 0.432], ["Si", 0.0, 0.3333, 0.432], ["C", 1.0, 0.5, 0.4184], ["C", 0.1667, 0.8333, 0.4184], ["C", 0.0, 0.0, 0.4184], ["C", 0.1667, 0.3333, 0.4184], ["C", 0.3333, 0.6667, 0.4184], ["C", 0.3333, 0.1667, 0.4184], ["C", 0.5, 0.5, 0.4184], ["C", 0.6667, 0.8333, 0.4184], ["C", 0.5, 1.0, 0.4184], ["C", 0.6667, 0.3333, 0.4184], ["C", 0.8333, 0.6667, 0.4184], ["C", 0.8333, 0.1667, 0.4184], ["Si", 1.0, 0.5, 0.3772], ["Si", 0.1667, 0.8333, 0.3772], ["Si", 0.0, 0.0, 0.3772], ["Si", 0.1667, 0.3333, 0.3772], ["Si", 0.3333, 0.6667, 0.3772], ["Si", 0.3333, 0.1667, 0.3772], ["Si", 0.5, 0.5, 0.3772], ["Si", 0.6667, 0.8333, 0.3772], ["Si", 0.5, 1.0, 0.3772], ["Si", 0.6667, 0.3333, 0.3772], ["Si", 0.8333, 0.6667, 0.3772], ["Si", 0.8333, 0.1667, 0.3772], ["C", 0.1667, 0.6667, 0.3635], ["C", 0.3333, 0.0, 0.3635], ["C", 0.1667, 0.1667, 0.3635], ["C", 0.3333, 0.5, 0.3635], ["C", 0.5, 0.8333, 0.3635], ["C", 0.5, 0.3333, 0.3635], ["C", 0.6667, 0.6667, 0.3635], ["C", 0.8333, 0.0, 0.3635], ["C", 0.6667, 0.1667, 0.3635], ["C", 0.8333, 0.5, 0.3635], ["C", 0.0, 0.8333, 0.3635], ["C", 0.0, 0.3333, 0.3635], ["H", 0.1667, 0.6667, 0.3402], ["H", 0.3333, 0.0, 0.3402], ["H", 0.1667, 0.1667, 0.3402], ["H", 0.3333, 0.5, 0.3402], ["H", 0.5, 0.8333, 0.3402], ["H", 0.5, 0.3333, 0.3402], ["H", 0.6667, 0.6667, 0.3402], ["H", 0.8333, 0.0, 0.3402], ["H", 0.6667, 0.1667, 0.3402], ["H", 0.8333, 0.5, 0.3402], ["H", 0.0, 0.8333, 0.3402], ["H", 0.0, 0.3333, 0.3402], ["Si", 0.9993, 0.4999, 0.0069], ["Si", 0.1714, 0.8404, 0.9986], ["Si", 0.0013, 0.0062, 0.9992], ["Si", 0.1637, 0.3264, 0.0], ["Si", 0.3322, 0.6628, 0.9987], ["Si", 0.3362, 0.1679, 0.9986], ["Si", 0.4965, 0.5004, 0.9983], ["Si", 0.6694, 0.8353, 0.9971], ["Si", 0.5014, 0.0006, 0.0038], ["Si", 0.6647, 0.3269, 0.001], ["Si", 0.8387, 0.6667, 0.9974], ["Si", 0.824, 0.1624, 0.0003], ["C", 0.1671, 0.6686, 0.0126], ["C", 0.3341, 0.0016, 0.0143], ["C", 0.1687, 0.1659, 0.0139], ["C", 0.3298, 0.4964, 0.0132], ["C", 0.4989, 0.8295, 0.0132], ["C", 0.5018, 0.3367, 0.0126], ["C", 0.668, 0.6657, 0.011], ["C", 0.8336, 0.0014, 0.0132], ["C", 0.6666, 0.1667, 0.0166], ["C", 0.8313, 0.4979, 0.0136], ["C", 0.0012, 0.8367, 0.0119], ["C", 0.9974, 0.3308, 0.0128], ["Si", 0.1675, 0.6678, 0.0551], ["Si", 0.3327, 0.0006, 0.0549], ["Si", 0.1676, 0.1663, 0.0546], ["Si", 0.3333, 0.4991, 0.0544], ["Si", 0.5001, 0.8318, 0.0544], ["Si", 0.5, 0.334, 0.0542], ["Si", 0.667, 0.6667, 0.0533], ["Si", 0.8328, 0.9997, 0.0543], ["Si", 0.6666, 0.1665, 0.0561], ["Si", 0.8321, 0.4996, 0.0554], ["Si", 0.0001, 0.8349, 0.0538], ["Si", 0.9993, 0.3321, 0.0554], ["C", 0.1667, 0.5, 0.0684], ["C", 0.3333, 0.8333, 0.0684], ["C", 0.1667, 1.0, 0.0684], ["C", 0.3333, 0.3333, 0.0684], ["C", 0.5, 0.6667, 0.0684], ["C", 0.5, 0.1667, 0.0684], ["C", 0.6667, 0.5, 0.0684], ["C", 0.8333, 0.8333, 0.0684], ["C", 0.6667, 1.0, 0.0684], ["C", 0.8333, 0.3333, 0.0684], ["C", 0.0, 0.6667, 0.0684], ["C", 0.0, 0.1667, 0.0684], ["Si", 0.1667, 0.5, 0.1096], ["Si", 0.3333, 0.8333, 0.1096], ["Si", 0.1667, 1.0, 0.1096], ["Si", 0.3333, 0.3333, 0.1096], ["Si", 0.5, 0.6667, 0.1096], ["Si", 0.5, 0.1667, 0.1096], ["Si", 0.6667, 0.5, 0.1096], ["Si", 0.8333, 0.8333, 0.1096], ["Si", 0.6667, 1.0, 0.1096], ["Si", 0.8333, 0.3333, 0.1096], ["Si", 0.0, 0.6667, 0.1096], ["Si", 0.0, 0.1667, 0.1096], ["C", 0.1667, 0.6667, 0.1233], ["C", 0.3333, 0.0, 0.1233], ["C", 0.1667, 0.1667, 0.1233], ["C", 0.3333, 0.5, 0.1233], ["C", 0.5, 0.8333, 0.1233], ["C", 0.5, 0.3333, 0.1233], ["C", 0.6667, 0.6667, 0.1233], ["C", 0.8333, 0.0, 0.1233], ["C", 0.6667, 0.1667, 0.1233], ["C", 0.8333, 0.5, 0.1233], ["C", 0.0, 0.8333, 0.1233], ["C", 0.0, 0.3333, 0.1233], ["Si", 0.1667, 0.6667, 0.1644], ["Si", 0.3333, 0.0, 0.1644], ["Si", 0.1667, 0.1667, 0.1644], ["Si", 0.3333, 0.5, 0.1644], ["Si", 0.5, 0.8333, 0.1644], ["Si", 0.5, 0.3333, 0.1644], ["Si", 0.6667, 0.6667, 0.1644], ["Si", 0.8333, 0.0, 0.1644], ["Si", 0.6667, 0.1667, 0.1644], ["Si", 0.8333, 0.5, 0.1644], ["Si", 0.0, 0.8333, 0.1644], ["Si", 0.0, 0.3333, 0.1644], ["C", 1.0, 0.5, 0.178], ["C", 0.1667, 0.8333, 0.178], ["C", 0.0, 0.0, 0.178], ["C", 0.1667, 0.3333, 0.178], ["C", 0.3333, 0.6667, 0.178], ["C", 0.3333, 0.1667, 0.178], ["C", 0.5, 0.5, 0.178], ["C", 0.6667, 0.8333, 0.178], ["C", 0.5, 1.0, 0.178], ["C", 0.6667, 0.3333, 0.178], ["C", 0.8333, 0.6667, 0.178], ["C", 0.8333, 0.1667, 0.178], ["Si", 1.0, 0.5, 0.2192], ["Si", 0.1667, 0.8333, 0.2192], ["Si", 0.0, 0.0, 0.2192], ["Si", 0.1667, 0.3333, 0.2192], ["Si", 0.3333, 0.6667, 0.2192], ["Si", 0.3333, 0.1667, 0.2192], ["Si", 0.5, 0.5, 0.2192], ["Si", 0.6667, 0.8333, 0.2192], ["Si", 0.5, 1.0, 0.2192], ["Si", 0.6667, 0.3333, 0.2192], ["Si", 0.8333, 0.6667, 0.2192], ["Si", 0.8333, 0.1667, 0.2192], ["C", 0.1667, 0.6667, 0.2329], ["C", 0.3333, 0.0, 0.2329], ["C", 0.1667, 0.1667, 0.2329], ["C", 0.3333, 0.5, 0.2329], ["C", 0.5, 0.8333, 0.2329], ["C", 0.5, 0.3333, 0.2329], ["C", 0.6667, 0.6667, 0.2329], ["C", 0.8333, 0.0, 0.2329], ["C", 0.6667, 0.1667, 0.2329], ["C", 0.8333, 0.5, 0.2329], ["C", 0.0, 0.8333, 0.2329], ["C", 0.0, 0.3333, 0.2329], ["H", 0.1667, 0.6667, 0.2562], ["H", 0.3333, 0.0, 0.2562], ["H", 0.1667, 0.1667, 0.2562], ["H", 0.3333, 0.5, 0.2562], ["H", 0.5, 0.8333, 0.2562], ["H", 0.5, 0.3333, 0.2562], ["H", 0.6667, 0.6667, 0.2562], ["H", 0.8333, 0.0, 0.2562], ["H", 0.6667, 0.1667, 0.2562], ["H", 0.8333, 0.5, 0.2562], ["H", 0.0, 0.8333, 0.2562], ["H", 0.0, 0.3333, 0.2562], ["Y", 0.5554, 0.4108, 0.8577], ["O", 0.4874, 0.0211, 0.6318], ["O", 0.7028, 0.4038, 0.7522], ["B", 0.7912, 0.3977, 0.7346], ["N", 0.9441, 0.4044, 0.8847], ["O", 0.3224, 0.0369, 0.9079], ["O", 0.6553, 0.1703, 0.6814], ["O", 0.6616, 0.623, 0.8815], ["B", 0.7101, 0.9245, 0.8446], ["O", 0.1594, 0.0443, 0.8727], ["Y", 0.4663, 0.6665, 0.8807], ["O", 0.1937, 0.6802, 0.9205], ["B", 0.3804, 0.5426, 0.9483], ["O", 0.0075, 0.0355, 0.9631], ["B", 0.673, 0.5051, 0.6431], ["O", 0.8665, 0.6535, 0.9634], ["B", 0.28, 0.1102, 0.8884], ["O", 0.2448, 0.5878, 0.8617], ["O", 0.0189, 0.1705, 0.921], ["Y", 0.4333, 0.2575, 0.7347], ["O", 0.6761, 0.8293, 0.6319], ["N", 0.6712, 0.4451, 0.8104], ["O", 0.726, 0.9017, 0.74], ["O", 0.0753, 0.6536, 0.6751], ["O", 0.1468, 0.7966, 0.6317], ["Y", 0.3219, 0.5033, 0.6652], ["Y", 0.2698, 0.7943, 0.7029], ["O", 0.9201, 0.1902, 0.7546], ["O", 0.6239, 0.1354, 0.9258], ["O", 0.1965, 0.6603, 0.8057], ["O", 0.788, 0.0028, 0.8207], ["O", 0.4345, 0.2406, 0.8229], ["Y", 0.9558, 0.9973, 0.7487], ["B", 0.3793, 0.9919, 0.7543], ["B", 0.1739, 0.0547, 0.7064], ["O", 0.036, 0.9579, 0.6973], ["O", 0.3757, 0.2625, 0.8884], ["O", 0.6796, 0.8469, 0.9627], ["B", 0.1379, 0.548, 0.7852], ["O", 0.0127, 0.5307, 0.6308], ["Y", 0.0217, 0.1492, 0.6624], ["O", 0.806, 0.6443, 0.6307], ["O", 0.843, 0.1763, 0.634], ["O", 0.4493, 0.3716, 0.6896], ["Y", 0.4743, 0.1946, 0.6615], ["Y", 0.1151, 0.8017, 0.782], ["O", 0.42, 0.4908, 0.8387], ["B", 0.8133, 0.38, 0.8894], ["Y", 0.62, 0.9662, 0.6585], ["Y", 0.0809, 0.4002, 0.73], ["O", 0.5155, 0.0963, 0.7451], ["O", 0.5519, 0.6433, 0.6837], ["B", 0.0583, 0.1713, 0.9487], ["B", 0.2589, 0.6109, 0.9321], ["O", 0.8119, 0.0044, 0.6835], ["N", 0.675, 0.3686, 0.635], ["B", 0.5737, 0.5217, 0.6935], ["Y", 0.2566, 0.2882, 0.8097], ["B", 0.6615, 0.1569, 0.9552], ["Y", 0.8601, 0.3678, 0.6665], ["O", 0.5195, 0.657, 0.7758], ["Y", 0.9306, 0.2187, 0.8033], ["Y", 0.5154, 0.7155, 0.7281], ["Y", 0.4996, 0.2588, 0.9282], ["Y", 0.0526, 0.6114, 0.8505], ["N", 0.3298, 0.6383, 0.9617], ["O", 0.9114, 0.6683, 0.8842], ["Y", 0.4042, 0.6572, 0.813], ["O", 0.1366, 0.2988, 0.9647], ["O", 0.0423, 0.7995, 0.8264], ["O", 0.6845, 0.3649, 0.8918], ["O", 0.6652, 0.2971, 0.9656], ["O", 0.1736, 0.4369, 0.7878], ["O", 0.4673, 0.4955, 0.9617], ["B", 0.7879, 0.4262, 0.8133], ["O", 0.3471, 0.1762, 0.9639], ["O", 0.5637, 0.8237, 0.8424], ["O", 0.1908, 0.8488, 0.9637], ["O", 0.6988, 0.5388, 0.6752], ["O", 0.9784, 0.972, 0.6324], ["O", 0.8438, 0.8014, 0.9135], ["O", 0.2876, 0.0339, 0.7662], ["O", 0.3368, 0.6632, 0.6341], ["O", 0.0713, 0.564, 0.7617], ["O", 0.5964, 0.5452, 0.7252], ["O", 0.5274, 0.0269, 0.9689], ["Y", 0.7711, 0.96, 0.921], ["O", 0.4587, 0.359, 0.7783], ["B", 0.0832, 0.6655, 0.6459], ["Y", 0.6916, 0.6029, 0.7683], ["N", 0.9037, 0.4172, 0.818], ["O", 0.794, 0.1593, 0.9648], ["O", 0.0837, 0.2412, 0.8421], ["O", 0.2986, 0.0487, 0.6998], ["O", 0.1881, 0.1667, 0.7248], ["Y", 0.9933, 0.9754, 0.8399], ["B", 0.8021, 0.697, 0.8919], ["B", 0.5227, 0.3362, 0.8023], ["O", 0.7909, 0.9394, 0.8692], ["O", 0.5342, 0.5022, 0.6324], ["O", 0.5392, 0.8463, 0.9089], ["O", 0.0604, 0.0907, 0.7948], ["N", 0.8659, 0.369, 0.7162], ["N", 0.3142, 0.519, 0.9197], ["Y", 0.4021, 0.9074, 0.9302], ["O", 0.1764, 0.3323, 0.6324], ["O", 0.3132, 0.1597, 0.6315], ["Y", 0.8118, 0.7976, 0.6656], ["O", 0.4994, 0.8844, 0.6994], ["Y", 0.0194, 0.7609, 0.9293], ["Y", 0.7077, 0.0888, 0.7231], ["Y", 0.1235, 0.3564, 0.8839], ["O", 0.0715, 0.3481, 0.6839], ["O", 0.3203, 0.844, 0.7501], ["O", 0.9176, 0.7807, 0.7638], ["O", 0.2844, 0.5944, 0.7108]]}, "definitions": "The barrier for holes is the channel's valence edge less the insulator's, and that for electrons is the insulator's conduction edge less the channel's. By our own rule, the glass's valence edge passes over one filled level for every 20 anions, which in oxides usually puts it 0.2 to 0.7 eV under the highest, and with nitrogen can put it further. Its conduction edge passes over up to as many empty levels that are spread over fewer than ten atoms.", "run_times": ["r²SCAN and HSE06 on the channel's crystal (8 atoms): 8 s on 16 vCPUs (Intel Xeon).", "melt, quench and vibrations of the glass with PET-MAD, 6 runs (109 atoms): 1,598 to 2,166 s each on 4 vCPUs (AMD EPYC).", "r²SCAN relaxation of the glass in the DFT code, 6 runs (109 atoms): 165 to 963 s each on 16 vCPUs (AMD EPYC, Intel Xeon).", "levels of the glass in the DFT code, once with HSE06 and twice with dielectric-dependent PBE0, 6 runs (109 atoms): 217 to 630 s each on 16 vCPUs (AMD EPYC, Intel Xeon).", "melt and quench of the insulator on the channel with PET-MAD, 10 runs (284 atoms): 657 to 2,037 s each on 16 vCPUs (AMD EPYC, Intel Xeon).", "r²SCAN relaxation of the stack in the DFT code, 10 runs (380 atoms): 227 to 508 s each on 16 vCPUs (AMD EPYC, Intel Xeon)."]}